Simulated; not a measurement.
{"formula": "Y3Ni2Si4", "space_group": "C2/m", "property": "electric field gradients and quadrupole couplings", "method": {"name": "r²SCAN", "program": "our DFT code", "known_error": "In our tests on 74 crystals, 83 quadrupole couplings of various elements lay typically 10% from the measured ones, and within 25% four times in five, though small ones can be far off."}, "notes": ["The gradients are for atoms at rest. Vzz is the tensor's principal value of largest size. A coupling is the size of eQVzz/h, for the isotope's tabulated quadrupole moment Q (Stone, IAEA, INDC(NDS)-0833, 2021). A site's number counts its element's sites in the structure's order.", "The gradient at Ni is less sure than the known error says. In our repeats of gradients over 0.3 × 10²¹ V/m² that passed our other checks, our DFT code's and VASP's sizes differed by over a quarter at 17 of 48 sites of Ni and 12 of 44 of Ir, against 4% of all others."], "caution": "Some of these results are doubtful; see the notes after them.", "structure": {"cell": {"a": 10.671, "b": 3.945, "c": 7.981, "beta": 99.78}, "sites": [["Y", "2a", 0, 0, 0], ["Y", "4i", 0.3364, 0, 0.3388], ["Ni", "4i", 0.3917, 0, 0.7213], ["Si", "4i", 0.0573, 0, 0.3822], ["Si", "4i", 0.2814, 0, 0.9318]], "relaxed_in": "r²SCAN", "starting_structure": "a guess, made by putting other elements into another crystal's structure, and relaxing or resizing it with learned potentials"}, "values": {"sites": {"Y1": {"Vzz_1e21_V_per_m2": 4.42, "asymmetry": 0.57}, "Y2": {"Vzz_1e21_V_per_m2": -2.65, "asymmetry": 0.36}, "Ni": {"Vzz_1e21_V_per_m2": 2.09, "asymmetry": 0.38, "Vzz_axis": "at 87° to its shortest bond (to Si)", "isotope": "61Ni", "quadrupole_coupling_size_MHz": 8.19, "highest_NQR_line_MHz": 4.19}, "Si1": {"Vzz_1e21_V_per_m2": -2.88, "asymmetry": 0.32}, "Si2": {"Vzz_1e21_V_per_m2": 2.81, "asymmetry": 0.51}}}, "ground_state": {"method": "r²SCAN", "program": "our DFT code", "energy_above_hull_meV_per_atom": 6, "magnetic_order": "none"}, "notes_on_the_results": {"notes": ["By Löwdin's projections, Ni's d orbitals hold 8.90 electrons, and dxy + dx²−y² − (dxz + dyz)/2 − dz² is −0.14, with z along the axis of Vzz. These counts move charge from anions to cations, so they compare only between sites with like neighbours, and to about 0.03 electron. A positive imbalance makes Vzz more positive, but uneven p orbitals, which aren't counted, often outweigh it.", "At Y1, Y2, Si1 and Si2, a coarser mesh of k-points may change the gradient by up to a quarter, or by 0.04 × 10²¹ V/m² where it is small.", "The remaining notes are on the crystal's structure and ground state.", "Learned potentials relaxed some other structures of this formula and put them higher, and DFT didn't calculate them, so one may still be lower."]}, "run_times": {"this_property": ["Our DFT code, r²SCAN single point with electric field gradients, 2 runs (9 atoms): 20 s (1,296 k-points) and 35 s (2,916 k-points) on 16 vCPUs (AMD EPYC).", "Our DFT code, r²SCAN single point (9 atoms, 600 k-points): 13 s on 16 vCPUs (AMD EPYC).", "Together these used 18 vCPU-minutes."]}}